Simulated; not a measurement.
{"material": "amorphous Hf₉₅Si₅ oxide", "nominal_atomic_percent": {"Hf": 31.67, "O": 66.67, "Si": 1.67}, "how_its_cells_were_made": "The learned potential PET-MAD-S 1.6 cooled 6 melts of about 99 atoms (starting temperature 4400 to 4500 K) at 96 to 98 K/ps, with its pressure corrected to DFT's, to 45% of their starting temperature, and then to 300 K in a few ps. VASP, in r²SCAN+rVV10 without spin, then relaxed each glass's atoms and volume at 0 K. Springs kept the hot anions from pairing. So fast a quench leaves more disorder than a real glass has, and the composition may really crystallise or unmix.", "cell": "Number 5 of 6. One cell's values scatter about the glass's.", "atoms_in_the_cell": {"Hf": 32, "O": 66, "Si": 1}, "structure": {"method": "A learned potential's quench, last relaxed in r²SCAN+rVV10 by our DFT code.", "cubic_cell_side_angstrom": 10.698, "positions_angstrom": {"Hf": [[3.37, 9.1, 0.23], [0.69, 1.25, 5.14], [9.92, 7.23, 1.53], [2.89, 9.44, 7.78], [5.11, 4.04, 10.53], [5.38, 0.58, 9.24], [8.02, 4.67, 1.89], [9.04, 6.38, 6.82], [8.29, 8.94, 9.12], [1.38, 9.07, 3.33], [9.41, 9.26, 6.02], [10.65, 2.62, 2.01], [6.06, 2.78, 4.46], [3.83, 2.7, 7.32], [0.25, 5.31, 4.21], [8.29, 1.54, 10.13], [1.45, 4.56, 7.02], [0.29, 1.42, 8.14], [3.77, 6.19, 4.02], [7.07, 6.22, 4.58], [8.58, 0.11, 2.82], [6.32, 7.97, 1.69], [2.51, 2.39, 10.54], [7.55, 0.73, 6.29], [2.98, 3.12, 3.26], [4.51, 6.37, 7.48], [5.24, 1.0, 1.69], [3.85, 0.35, 5.24], [7.23, 5.98, 9.61], [10.22, 4.56, 9.91], [0.26, 10.03, 0.15], [7.5, 3.59, 7.44]], "O": [[0.28, 9.6, 4.92], [8.2, 7.71, 5.41], [8.8, 5.06, 8.36], [4.57, 4.11, 4.02], [5.83, 0.81, 5.31], [2.9, 2.23, 5.52], [4.21, 0.67, 7.47], [7.05, 7.78, 10.56], [4.41, 1.54, 3.46], [1.91, 2.02, 1.81], [7.05, 1.58, 8.16], [8.73, 3.14, 0.77], [1.98, 2.78, 8.39], [7.14, 5.33, 6.47], [9.83, 8.14, 7.6], [5.57, 3.24, 6.51], [5.21, 5.84, 9.28], [7.1, 4.3, 3.6], [7.76, 9.77, 7.33], [0.79, 5.28, 8.69], [6.77, 3.93, 9.29], [8.92, 5.79, 0.21], [4.99, 9.54, 1.55], [2.69, 5.13, 2.37], [3.69, 9.28, 5.94], [5.08, 6.51, 5.56], [10.01, 4.56, 2.48], [2.98, 7.45, 7.72], [5.6, 6.79, 3.15], [1.19, 0.97, 9.96], [6.99, 1.44, 2.79], [2.18, 0.21, 4.05], [7.87, 2.62, 5.65], [0.24, 5.93, 6.23], [0.97, 3.21, 3.83], [9.63, 0.04, 9.23], [6.36, 5.22, 0.87], [7.11, 10.41, 9.96], [3.88, 0.6, 0.07], [0.68, 3.34, 0.21], [1.81, 9.21, 9.6], [9.77, 0.67, 6.5], [2.23, 5.2, 5.0], [9.6, 0.84, 1.01], [0.39, 2.86, 6.47], [9.05, 5.43, 4.88], [7.57, 9.29, 2.18], [9.78, 8.4, 10.5], [1.57, 0.22, 7.01], [10.13, 1.27, 3.54], [3.46, 4.72, 7.35], [3.36, 7.13, 0.69], [4.27, 2.88, 1.36], [0.84, 6.13, 0.65], [6.3, 1.85, 0.14], [4.38, 2.56, 9.28], [8.21, 10.33, 4.7], [7.48, 7.29, 8.16], [9.47, 2.71, 8.89], [3.06, 4.59, 10.57], [4.48, 9.39, 9.14], [1.91, 9.73, 1.44], [0.34, 7.07, 3.26], [8.14, 6.69, 2.51], [2.9, 7.89, 3.59], [10.27, 9.24, 2.14]], "Si": [[2.44, 5.78, 0.85]]}}, "density": {"method": "The volume that VASP's r²SCAN+rVV10 gave after the learned potential's quench.", "known_error": "It was 4% from the measured density (root mean square) in 45 oxide glasses and dense films.", "g_per_cm3": 9.22}, "thermal_conductivity": {"method": "Calculated by the harmonic theory of Allen and Feldman, in r²SCAN+rVV10 without spin, by our plane-wave PAW DFT code. That relaxed the cell's atoms again at its volume, to 0.003 eV/Å, and found its force constants by perturbation theory, at 500 eV and Γ. They were interpolated to 4×4×4 wavevectors, with the long-ranged forces of the Born charges. A mode's diffusivity sums its couplings to the others by the heat flux, and we gave that sum's delta function a Gaussian's standard deviation of 1.2 meV, which is four spacings of the lower half of the modes. The modes have Bose–Einstein statistics, and the structure is frozen at every temperature. Anharmonicity, the long free paths of sound waves, any electrons' heat and a film's interfaces are left out.", "known_error": "It usually reads low, and it failed its check on films. For about 55 bulk oxide glasses at room temperature, it gave a median 0.8 of the measured value, and 0.65 to 1.1 for eight in ten. About a quarter of those were measured as diffusivities, which we multiplied by our own heat capacities. For 19 oxide and nitride films the median was 0.8 too, but that range was 0.5 to 1.6, and it predicted the changes between one laboratory's films no better than assuming none. In–Zn and In–Ga–Zn oxides read 0.45 to 0.75, and no oxide of Hf or Zr could be checked. Other temperatures are nearly unchecked, and the cold values can be much lower still, as Si₃N₄'s was at 100 K.", "at_300_k_w_per_m_k": 0.821, "along_x_y_and_z_at_300_k_w_per_m_k": [0.828, 0.778, 0.857], "by_temperature_w_per_m_k": {"100 K": 0.406, "150 K": 0.559, "200 K": 0.675, "250 K": 0.76, "300 K": 0.821, "400 K": 0.897, "500 K": 0.94, "600 K": 0.966}}, "dielectric_response": {"method": "Perturbation theory in r²SCAN+rVV10 by our DFT code, on a shifted 2×2×2 mesh, with the ions' part from the harmonic modes at Γ. One soft mode can dominate that part in a cell.", "known_error": "These weren't themselves checked against measurements. In 356 oxide cells both constants were a median 2% above those of a method in VASP, whose static constant erred by about 25% against measured oxides. That one was 1.6 to 1.8 times too high for five of nine films with much La or Zr, and only 0.4 to 0.6 of the four highest measured constants, those of Nb₂O₅, SrTa₂O₆, LaLuO₃ and a bismuth borate.", "electronic_dielectric_constant": 4.31, "static_dielectric_constant": 20.0, "mean_born_charges_e": {"Hf": 4.97, "O": -2.47, "Si": 3.84}}, "run_times": ["r²SCAN+rVV10 relaxation, perturbation theory with a field and Allen–Feldman sums in our DFT code (99 atoms): 866 s on 16 vCPUs (AMD EPYC)."]}